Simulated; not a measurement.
{"formula": "AlTaO4", "space_group": "I4_1md", "property": "point defect", "of": {"defect": "interstitial Al"}, "method": {"name": "r²SCAN supercell at one k-point, searched from several starting structures in PBEsol, corrected for its size, and set against HSE06's band edges", "program": "VASP 6.6.1, with our DFT code for the band edges and the permittivity, and pydefect 0.10.1 for the correction"}, "notes": ["Charges from +3 to +1 were calculated, in a supercell of 96 atoms whose images lie 10.9 Å apart. There, at one mean-value k-point, away from Γ, VASP relaxed six defect structures with PBEsol, and then, with r²SCAN, the best at each charge that the defect held. A relaxation stops, often at its first step in the second functional, once it is predicted to gain under 4 meV more in the first or 8 meV in the second, and that gain is counted. One that runs out of steps may have up to 50 meV left. The size correction (after Kumagai and Oba) uses a static permittivity of 18 to 35 by axis.", "Only its likeliest places were calculated, so a lower one may have been missed. Only the nearest neighbours are listed, so longer bonds may be left out. In such a compound of Ta, HSE06's gap may be too wide as well as too narrow, and the levels' depths err with it. The edges' error also passes into the formation energies of charged states, and of those with a shallow or localised carrier.", "The remaining notes are on the crystal's structure and ground state.", "In a wide-gap oxide of Ti, V, Nb, Ta, Mo or W, the gap in r²SCAN is typically 0 to 15% below the measured edge of absorption, by our tests."], "caution": "Some of these results are doubtful; see the notes after them.", "structure": {"cell": {"a": 6.468, "c": 5.914}, "sites": [["Al", "4a", 0, 0, 0], ["Ta", "4a", 0, 0, 0.4895], ["O", "8b", 0, 0.1941, 0.7623], ["O", "8b", 0, 0.1997, 0.2486]], "relaxed_in": "r²SCAN", "starting_structure": "a calculated one from the Alexandria database"}, "values": {"host_band_gap_eV": 4.28, "stable_charges": [3, 2, 1], "further_charges_may_be_stable": true, "transition_levels": [{"charges": "+3/+2", "above_valence_band_eV": 3.5, "below_conduction_band_eV": 0.78, "kind": "electron localised at the defect"}, {"charges": "+2/+1", "above_valence_band_eV": null, "below_conduction_band_eV": null}], "formation_energy_with_fermi_level_at_valence_band_top_eV": {"+3": -7.91, "+2": -4.42, "+1": null}, "formation_energy_with_fermi_level_in_mid_gap_eV": -1.5, "growth_for_these_energies": {"favours_the_defect": "most", "chemical_potentials_from_elements_at_0_K_eV": {"Al": -1.92}, "in_equilibrium_with": ["the phases into which the crystal would decompose, in its place", "solid Al₂O₃ from the Materials Project", "solid Ta₂O₅ (structure by analogy)", "solid Al₂Ta₆O₁₁ from our own calculations"]}, "opposite_growth": {"chemical_potentials_from_elements_at_0_K_eV": {"Al": -6.62}, "in_equilibrium_with": ["the phases into which the crystal would decompose, in its place", "O₂ gas at 1000 K and 1 bar", "solid Al₂O₃ from the Materials Project"], "adds_to_formation_energy_eV": 4.7}, "unpaired_electrons": {"+3": 0, "+2": 1}, "capture_of_a_carrier": {"charge_before": 2, "captures": "hole", "zero_phonon_line_eV": 3.49, "relaxation_energy_eV": 0.97, "mean_phonon_energy_meV": 77, "huang_rhys_factor": 12.5, "classical_barrier_to_nonradiative_capture_eV": 1.65, "emission_peak_if_radiative_eV": 2.53, "emission_width_at_300_K_eV": 0.68}}, "ground_state": {"method": "r²SCAN", "program": "our DFT code", "energy_above_hull_meV_per_atom": 42, "magnetic_order": "none"}, "notes_on_the_results": {"notes": ["Aligned by the mean electrostatic potential, HSE06's valence-band top lies 0.77 eV below r²SCAN's, and its conduction-band bottom 0.31 eV above r²SCAN's, whose gap is 3.19 eV with the supercell's settings. These values leave out spin–orbit coupling, which narrows the ground state's gap by 0.03 eV. Unless it is said below, a deep level stays put while those edges move, so its depth changes by that edge's shift.", "At the level (+3/+2) the electron is localised on a single Ta (one with 6 O neighbours). Its energy is taken from the orbital that it fills, in the distorted cell with that orbital empty, since r²SCAN would spread it out, and moves with the conduction-band bottom from r²SCAN to HSE06. The level (+2/+1) isn't given: a further electron may well be held like the one before it, but this method can't show how deeply. It isn't known whether the defect can turn negative.", "At a charge of +3, it has 6 O at 1.76 to 1.99 Å. At a charge of +2 the defect has the localised electron. 70% of its orbital is on one Ta, with 9% on another Ta nearby. The first Ta's 6 bonds to O, of 1.90 to 2.10 Å, change by between −0.01 and +0.09 Å.", "These energies put the crystal 14 meV per atom above its competing phases of other formulas, which is within the functional's error, so it is taken as level with them, which narrows the chemical potentials' range or fixes them. From its element at 0 K, whatever else that would form, it costs 1.92 eV less.", "At a charge of +2 the defect can capture a hole from the valence-band top, which frees 3.49 eV. The atoms then move, by 2.3 amu^½ Å in mass-weighted distance, and give 0.97 eV to phonons, so the emission peaks at 2.53 eV. Of that relaxation, 0.37 eV is the correction for the cell's size, mostly for the ions' polarisation beyond it. The motion and its forces are only those within the cell. By the forces that set off that motion, the phonons' mean energy is 77 meV, and so the Huang–Rhys factor is 12. That makes the band 0.64 eV wide at half its height in the cold, and 0.68 eV at 300 K. The two states' parabolas cross 1.7 eV up, which is the classical barrier to capture without light. Any error in HSE06's gap passes into these energies. Stiff modes rule the phonons' mean energy, so the Huang–Rhys factor is a lower bound. The hole is taken from its band's edge, though by this method it first traps itself in this crystal, by 0.43 eV, which would lower the zero-phonon line by as much. In our tests in GaN, this method's emission peaks were 0.15 to 0.9 eV too low.", "By this method an electron also traps itself in the perfect crystal, by 0.26 eV, so no more than the rest of its depth binds it to the defect. Whether a charge more negative than +1 is stable isn't known, since that turns on an energy that this method can't give.", "These numbers aren't settled, and are only for information. With the Fermi level at the valence-band top, the formation energy came out at −0.23 eV or less at a charge of +1 and 4.02 eV or less at 0. A bound isn't a run's energy, but that of the next charge with a weakly bound carrier added.", "O₂ is taken as no richer than at 1000 K and 1 bar, and all else is at 0 K. With the Fermi level less than 2.64 eV above the valence-band top its energy is below zero, so it would form until it had pushed the Fermi level back.", "The remaining notes are on the crystal's structure and ground state.", "The crystal lies 42 meV per atom above another structure of this formula, a measured one (COD 9004254) in space group Pbcn."], "on_the_method": {"known_error": "This sort of defect wasn't checked systematically, but donors' levels deeper than 0.1 eV were 0.4 eV from measured ones on average, and anion vacancies' 0.6 eV; formation energies were 0.5 eV off for Schottky and Frenkel pairs, nearly all in halides, and a like calculation of neutral oxygen vacancies was 0.8 eV off."}}, "run_times": {"this_property": ["Our DFT code, r²SCAN single point (12 atoms, 72 k-points): 15 s on 4 vCPUs (Intel Xeon).", "Our DFT code, HSE06 single point (12 atoms, 45 k-points): 11 s on 16 vCPUs (AMD EPYC).", "Our DFT code, r²SCAN single point with band energies (12 atoms, 192 k-points, bands at 4 k-points): 7 s on 4 vCPUs (Intel Xeon).", "Our DFT code, r²SCAN DFPT Γ-point phonons, permittivity and Born charges with their ground state (12 atoms, 72 k-points, further k-points of its own for the field's response): 22 s on 16 vCPUs (AMD EPYC).", "pydefect, finite-size charge corrections, 14 runs: 2 to 3 s each on 4 vCPUs (AMD EPYC), summing to 35 s.", "Its runs, timed or not, include those on the perfect crystal, and any on an element, but not those behind its hull of competing phases."]}}